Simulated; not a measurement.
{"formula": "Sc3Mg12Zr", "space_group": "P4/mmm", "property": "optical response and colour of a metal", "method": {"name": "r²SCAN", "program": "dft", "known_error": "In our tests on 21 metals, its reflectance near 633 nm missed the measured one by 4 percentage points in the median, but by 19 to 28 in copper, TiN and AuAl₂, and in an earlier test by 38 in VN."}, "notes": ["The spectrum is that of independent particles, without local fields or spin–orbit coupling. The free electrons' damping isn't calculated, but taken as 0.1 eV. The transitions between bands are smeared by 0.1 eV, and their lifetimes, which would smooth peaks and dips, are left out.", "A reflectance is a flat surface's at normal incidence, and the colour is that of its mirror reflection in daylight. They and ε are means over polarisations. The film is free-standing and has that mean ε, and the sunlight is AM1.5G. The sphere is far smaller than the wavelength, and a value for a range is a mean over photon energy.", "The lowest plasmon is taken as the first energy at which ε₁ rises through zero with an ε₂ under 2, or under 5 if that zero is sharp. The strongest peak of energy loss can lie far higher. Over 8 eV ε₁ often grazes zero, so the plasmon can be many eV wide, and another zero could have counted. Its energy hasn't been tested against measurement."], "caution": "The crystal's structure or ground state is in some doubt; see the notes after the results.", "values": {"unscreened_plasma_energy_of_free_electrons_eV": 3.76, "least_unscreened_plasma_energy_over_polarisations_eV": 3.38, "polarisation_of_plasmon_and_onset": "along c", "lowest_plasmon_eV": 11.79, "interband_onset_eV": null, "reflectance_percent": {"450 nm": 55, "550 nm": 55, "633 nm": 57, "650 nm": 58}, "permittivity_at_633_nm": {"ε1": -4.3, "ε2": 17}, "interband_ε2": {"0.5 eV": 80, "0.75 eV": 42, "1 eV": 25, "1.25 eV": 20, "1.5 eV": 20, "2 eV": 16, "3 eV": 12, "5 eV": 5.0}, "plasmonic_quality_−ε1/ε2_at_633_nm": 0.25, "colour_CIELAB": {"L*": 79, "a*": 2, "b*": 0, "C*": 2}, "sunlight_absorbed_by_an_opaque_piece_percent": 38, "daylight_through_a_10_nm_film_percent": 28, "width_of_hyperbolic_range_eV": 0.0, "absorption_of_a_small_sphere_in_water_um2_per_um3": {"400 to 700 nm": 19, "700 to 1350 nm": 5.7}, "mean_interband_ε2_from_800_to_2500_nm": 33}, "structure": {"cell": {"a": 4.816, "c": 15.579}, "sites": [["Sc", "1a", 0, 0, 0], ["Sc", "2g", 0, 0, 0.2536], ["Mg", "1c", 0.5, 0.5, 0], ["Mg", "1d", 0.5, 0.5, 0.5], ["Mg", "2h", 0.5, 0.5, 0.2499], ["Mg", "4i", 0, 0.5, 0.126], ["Mg", "4i", 0, 0.5, 0.3772], ["Zr", "1b", 0, 0, 0.5]], "relaxed_in": "r²SCAN", "starting_structure": "a calculated one from the Alexandria database"}, "ground_state": {"method": "r²SCAN", "program": "dft", "energy_above_hull_meV_per_atom": 16, "magnetic_order": "none"}, "notes_on_the_results": {"notes": ["The free electrons' plasma energy is 3.76 eV (3.4 across c and 4.4 along c). The plasmon is given for light polarised along c, where the crystal conducts best. That polarisation's ε₁ first rises through zero at 3.35 eV, but with an ε₂ of 8.2 that is too damped to count as a plasmon. The lowest zero that is sharp, or has little loss, is the plasmon at 11.79 eV.", "For light polarised along c, the ε₂ of the transitions between bands is already over 1 at 0.3 eV, the lowest energy that is looked at, so no onset is given. A clear window, in which it stays under 1 just above the plasmon, is looked for only where the plasmon lies under 5 eV.", "The absorption of a small sphere of it in water has no strong, clear peak between 0.5 and 5 eV, but rises to 79 μm² per μm³ by 5 eV. The sphere's plasmon needs ε₁ near −3.5 and a small ε₂.", "From 1.27 eV to 1.62 eV, ε₁ is negative for one polarisation and positive for another, and that is the widest of several such stretches. But to count as hyperbolic it has to be larger in size than ε₂ in both, and no such range is 0.05 eV wide. Within that stretch it comes nearest at 1.44 eV, where ε is 2.6 + 23i across c and −18 + 13i along c.", "The remaining notes are on the crystal's structure and ground state.", "The crystal's relaxation moved far from the starting structure."]}, "run_times": {"this_property": ["r²SCAN single point with independent-particle optics (16 atoms, 243 k-points, 207 bands, k·p interpolation between the k-points): 2.5 min on 4 vCPUs (AMD EPYC)."]}}